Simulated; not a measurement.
{"formula": "PdV2O6", "space_group": "C2/m", "property": "orbital make-up of the electronic states", "method": {"name": "r²SCAN, with Löwdin's projections of the states", "program": "our DFT code", "known_error": "In our tests on 61 crystals, our DFT code and VASP agreed within 0.05 eV on a centre and 1 point on a share nine times in ten, but another choice of orbitals often changes a share by 10 to 60% of itself, and typically moves a centre by 0.1 eV, or by 0.3 for an early metal's d and 0.7 for a metal's p."}, "notes": ["Our DFT code projects the states on free atoms' orbitals, made orthogonal by Löwdin's method, and our own script averages over energy, so counts and shares are approximate.", "A shell's centre is the mean energy of the middle 80% of its filled states, over all its element's atoms, and its marks are the means around their 10% and 90% points. Its count includes its share of the bonds, so a formally empty shell has one too.", "What a shell has below the lowest energy that is counted, as in the 2s bands of N, O and F, is left out, so its count can be short.", "Energies are from the valence-band top, and states are counted down to −12 eV. A shell may have gaps between its marks, so its centre is a mean and needn't be a level. Weight in a distant band can pull a mark far out, and the centre too.", "The shares of the highest filled and the lowest empty state are means over any states that are degenerate with them. Those within 0.3 eV can differ, since a flatter band nearby can outweigh that state.", "The rest of the states lies in shells that aren't named, such as most elements' outer s, or in no orbital, as between the atoms. Most metals' empty p shells aren't projected on, so their neighbours' counts and shares take in part of that weight."], "caution": "The crystal's structure or ground state is in some doubt; see the notes after the results.", "structure": {"cell": {"a": 9.265, "b": 3.577, "c": 6.471, "beta": 110.94}, "sites": [["Pd", "2a", 0, 0, 0], ["V", "4i", 0.1911, 0, 0.6482], ["O", "4i", 0.0261, 0, 0.713], ["O", "4i", 0.3025, 0, 0.4277], ["O", "4i", 0.3391, 0, 0.8879]], "relaxed_in": "r²SCAN", "starting_structure": "a calculated one from the Alexandria database"}, "values": {"filled_shells": {"Pd 4d": {"electrons_per_atom": 8.4, "centre_eV": -2.28, "lower_mark_eV": -5.7, "upper_mark_eV": -0.4}, "V 3d": {"electrons_per_atom": 2.9, "centre_eV": -4.58, "lower_mark_eV": -6.4, "upper_mark_eV": -1.1}, "O 2p": {"electrons_per_atom": 4.8, "centre_eV": -4.09, "lower_mark_eV": -6.2, "upper_mark_eV": -1.9}}, "shares_within_0.3_eV_of_the_valence_band_top_percent": {"Pd 4d": 57, "V 3d": 21, "O 2p": 18, "the rest": 5}, "shares_within_0.3_eV_of_the_conduction_band_bottom_percent": {"Pd 4d": 40, "V 3d": 30, "O 2p": 21, "the rest": 9}, "shares_of_the_highest_filled_state_percent": {"Pd 4d": 55, "O 2p": 26, "V 3d": 13, "the rest": 5}, "shares_of_the_lowest_empty_state_percent": {"Pd 4d": 41, "V 3d": 33, "O 2p": 17, "the rest": 9}}, "ground_state": {"method": "r²SCAN", "program": "our DFT code", "energy_above_hull_meV_per_atom": 47, "magnetic_order": "none"}, "notes_on_the_results": {"notes": ["The remaining notes are on the crystal's structure and ground state.", "Another structure of this formula, one from Alexandria in space group C2/c, lies 26 meV per atom below the crystal.", "In r²SCAN, a gap as narrow as this crystal's is often half the real one, or less."]}, "run_times": {"this_property": ["Our DFT code, r²SCAN single point with density of states (9 atoms, 405 k-points, 2,601-point k-mesh for the density of states): 29 s on 16 vCPUs (Intel Xeon)."]}}